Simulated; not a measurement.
{"formula": "BaAgPoF", "space_group": "P4/nmm", "property": "relaxed structure and formation energy", "method": {"name": "r²SCAN+rVV10", "program": "our DFT code", "known_error": "On compounds with a large volume per atom in our tests, it missed measured formation enthalpies by 0.06 eV per atom and volumes by 1.7% on average."}, "notes": ["A learned potential took the relaxation's first steps, and DFT finished it. No distortion of lower symmetry was looked for, except any that an order of spins or orbitals brings, so the crystal may be unstable against one.", "The values with spin–orbit coupling rest on a further run, with no atom moved. All the others leave it out. In our tests on six compounds, our DFT code and VASP differed by 0.01 eV per atom on average in the coupling's effect on the formation energy.", "The hull is built from a list of measured and predicted phases of these elements, in the same method. Most of those were relaxed by a learned potential and then loosely by DFT, which in a few left the potential's cell as it was.", "In our tests the cohesive energies of 22 transition metals missed by 0.4 eV per atom on average, and a compound carries its elements' errors in proportion.", "Without spin–orbit coupling, which lowers free atoms of Tl, Pb, Bi and Po, the cohesive energy is too high.", "The density takes Po's mass number as 209.", "The formation energy is relative to bcc Ba, fcc Ag, simple cubic Po and F₂ molecules.", "Our list of phases has no other structure of this formula, so none was compared.", "Nearly all the compounds of Po from which the hull is built are copies of like elements' compounds, so a missing competing phase is likelier than usual.", "Polonium has no stable isotope, so this crystal is radioactive.", "Without spin–orbit coupling, the gap in r²SCAN+rVV10 of a compound of Pb, Bi or Po can be far wider than the real one, as it is in PbTe and Bi₂Te₃.", "With spin–orbit coupling a gap in r²SCAN+rVV10 is usually too narrow, so it needn't be nearer the real one than the gap without."], "values": {"formation_energy_eV_per_atom": -2.083, "energy_above_hull_meV_per_atom": 0, "cohesive_energy_eV_per_atom": 4.26, "band_gap_eV": 1.35, "gap_is_direct": true, "least_direct_gap_eV": 1.35, "density_g_per_cm3": 7.67, "volume_Å3_per_atom": 25.61, "magnetic_order": "none", "formation_energy_with_spin_orbit_eV_per_atom": -2.032, "band_gap_with_spin_orbit_eV": 0.77, "least_direct_gap_with_spin_orbit_eV": 0.77, "dimensions_of_bonding": 3, "is_polar": false, "nearest_neighbours_Å": {"Ba–F": 2.67, "Ag–Po": 2.96}, "neighbours": {"Ba": "4 F at 2.67 Å and 4 Po at 3.63 Å", "Ag": "4 Po at 2.96 Å and 4 Ag at 3.26 Å", "Po": "4 Ag at 2.96 Å and 4 Ba at 3.63 Å", "F": "4 Ba at 2.67 Å [FBa₄ tetrahedron, angles 105 to 119°]"}, "lowest_mixture_of_other_formulas": [{"formula": "Ba2PoF2", "space_group": "I4/mmm", "share_of_atoms": 0.625, "formation_energy_eV_per_atom": -3.303, "structure_is_by_analogy": true}, {"formula": "Ag", "share_of_atoms": 0.25}, {"formula": "Po", "space_group": "P3_221", "share_of_atoms": 0.125, "formation_energy_eV_per_atom": -0.024, "lies_below_the_elements_reference": true, "structure_is_by_analogy": true}], "energy_above_that_mixture_meV_per_atom": -15}, "structure": {"origin_choice": 2, "cell": {"a": 4.608, "c": 9.649}, "sites": [["Ba", "2c", 0.25, 0.25, 0.3592], ["Ag", "2a", 0.75, 0.25, 0], ["Po", "2c", 0.25, 0.25, 0.8077], ["F", "2b", 0.75, 0.25, 0.5]], "relaxed_in": "r²SCAN+rVV10", "before_relaxation": {"source": "a guess, made by putting other elements into another crystal's structure, with its cell estimated from like compounds, by learned potentials and a fit to DFT's volumes", "space_group": "P4/nmm", "origin_choice": 2, "cell": {"a": 4.604, "c": 9.916}, "sites": [["Ba", "2c", 0.25, 0.25, 0.3592], ["Ag", "2a", 0.75, 0.25, 0], ["Po", "2c", 0.25, 0.25, 0.8097], ["F", "2b", 0.75, 0.25, 0.5]]}}, "notes_on_the_results": {"notes": ["Through its 4 F, Ba shares edges with 4 Ba, and corners with 4 Ba (Ba–F–Ba 119°). That count leaves out Ag and Po.", "The relaxed crystal is itself among the listed phases, one built by analogy with a form of BaAgTeF.", "No moments survive from a start with parallel spins.", "The band gap is direct, at Γ."]}, "run_times": {"relaxation_and_ground_state": ["The learned potential PET-MAD, first guess at the structure, which DFT may not use (8 atoms): 14 s on 4 vCPUs (AMD EPYC).", "Our DFT code, r²SCAN+rVV10 single point, 3 runs (8 atoms): from 15 s (32 k-points) to 49 s (75 k-points, spin-polarised) on 4 vCPUs (Intel Xeon), summing to 90 s.", "Our DFT code, r²SCAN+rVV10 relaxation (8 atoms, 75 k-points, 10 steps): 2.0 min on 4 vCPUs (Intel Xeon).", "Our DFT code, r²SCAN+rVV10 single point with band energies, 2 runs (8 atoms, 75 k-points): 15 s (bands at 3 k-points) and 34 s (bands at 58 k-points) on 4 vCPUs (Intel Xeon).", "Our DFT code, r²SCAN+rVV10+SOC single point with band energies, 2 runs (8 atoms, 32 k-points): 20 s (bands at 11 k-points) and 53 s (with a search for the band edges over many further k-points) on 16 vCPUs.", "Together these used 38 vCPU-minutes."]}}